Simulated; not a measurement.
{"material": "amorphous Ga₂₉Te₅₉S₁₂", "family": "selector and phase-change alloys", "design": {"base": "Te", "second": "S", "second_percent": 12, "third": "Ga", "third_percent": 29, "fourth": null, "fourth_percent": 0}, "nominal_atomic_percent": {"Ga": 29.0, "S": 12.0, "Te": 59.0}, "method": "One cell of this glass, which learned potentials quenched from the melt and DFT then relaxed. One cell's values scatter about the glass's. The melts were cooled under a load, which was chosen to bring six trial glasses near their measured densities. So fast a quench leaves more disorder than a real glass has, and the composition may really crystallise or unmix. The cells were relaxed in r²SCAN+rVV10 at one k-point, without spin, first by VASP and then more tightly by our DFT code, which moved this cell's atoms by up to 0.04 Å. The density, the neighbours, the spectrum and HSE06's levels are our DFT code's, of the cells as it left them. The moduli, the formation energy and any dielectric constant are VASP's, of the cells as VASP had left them. A cell counts as relaxed if no force is over 0.15 eV/Å. A learned potential proposes how the ions follow a strain or a field, and directions in which it slides are pinned. That can leave one cell's modulus a fifth too high. The moduli are Voigt's averages, an upper bound. Neighbours are counted within 0.4 Å of the sum of their covalent radii but not across four-membered rings, and their means are over the atoms. The mean bond length averages each kind of bond's median. The formation energy is from the elements' crystals and molecules, whose runs had their own cutoff and k-meshes, with no correction. The electrons' responses are plain r²SCAN's. The spectrum is our DFT code's, of independent electrons on a 2×2×2 mesh, with the empty bands raised by HSE06's shift. Tauc's line is fitted where α is 100,000 to 400,000 per cm. The index is at 1550 nm, from that spectrum alone. The index leaves out the defects' absorption, below the Tauc gap or under 0.25 eV in r²SCAN. From that cut up to the foot of the range of Tauc's fit, or to 0.2 eV above the cut if that is higher, ε₂ is capped by a curve of Tauc's form, (1 − cut/E)², which is scaled to meet the spectrum there, so that ε₂ falls to zero with no step. That shape is a choice. The cut, and the share of ε₂ that the cap keeps, are the whole glass's. A nearly gapless cell's index can be a fifth from the others'. The gap between a cell's HSE06 levels is left out where its gap at Γ in r²SCAN+rVV10 is under 0.25 eV, as such a cell may have a lower state with spin.", "check_against_measurements": {"summary": "Against measurements on chalcogenide films and glasses, this method's mean error, and its root-mean-square error in a change, were: density 3% low and 4% (32 cases, and 1 with no value); Young's modulus 14% low and 20% (32 cases); index 7% high and 11% (18 cases); dielectric constant κ 4% high and 24% (8 cases, and 2 with no value); Tauc gap 22% low and 29% (27 cases). Over amorphous materials of all sorts, they were 1% high and 2% for 50 bond lengths, and 1% high and 13% for 53 coordination numbers. Between like materials the Tauc gap did no better than predicting no change. There were too few cases to judge dielectric constant κ. No formation energy or thermal conductivity was compared. The check didn't have the cap on the spectrum, or our DFT code's relaxation, spectra and levels, so the errors with those are untested.", "properties": {"density": {"bar": "met", "least_change_taken_as_resolved": "10%"}, "Young's modulus": {"bar": "missed, with an error in a change of 20%, against a bar of 13% and 44% for predicting no change", "least_change_taken_as_resolved": "22%"}, "refractive index": {"bar": "missed, with an error in a change of 11%, against a bar of 3.5% and 22% for predicting no change", "least_change_taken_as_resolved": "13%"}, "mean bond length": {"bar": "missed, with an error in a change of 2.7% among films, against a bar of 2% and 22% for predicting no change", "least_change_taken_as_resolved": "4%"}, "mean coordination number": {"bar": "missed, with an error in a change of 13% (15% among films), against a bar of 10% and 69% for predicting no change", "least_change_taken_as_resolved": "17%"}}, "failed": {"Tauc gap, between like materials": "an error in a change of 29%, against a bar of 9% and 24% for predicting no change"}}, "atoms_in_the_cell": {"Ga": 28, "S": 12, "Te": 58}, "density_g_per_cm3": 5.12, "youngs_modulus_gpa": null, "mean_coordination": 2.939, "mean_bond_length_angstrom": 2.619, "formation_energy_ev_per_atom": -0.264, "refractive_index": 3.474, "tauc_gap_ev": 0.759, "bulk_modulus_gpa": null, "shear_modulus_gpa": null, "hse06_gap_between_levels_at_gamma_ev": null, "failures": ["It gave no response to a field. As VASP had left it, its gap in r²SCAN is under 0.25 eV, which is too narrow for a finite field."], "structure_from_the_learned_potential": {"cubic_cell_side_angstrom": 14.743, "positions_angstrom": {"Ga": [[11.915, 4.687, 2.873], [8.618, 6.784, 10.429], [12.252, 1.048, 3.75], [7.379, 10.563, 3.191], [13.343, 3.95, 11.922], [6.558, 13.424, 3.975], [3.646, 4.883, 0.729], [10.718, 10.125, 1.913], [2.885, 1.592, 6.606], [12.942, 12.086, 4.232], [5.777, 0.428, 11.836], [10.819, 14.036, 6.799], [10.843, 2.484, 8.96], [13.038, 8.254, 3.99], [11.975, 6.215, 9.509], [1.604, 2.536, 13.442], [6.185, 13.388, 7.379], [13.356, 11.767, 11.523], [10.089, 5.681, 6.946], [4.316, 5.016, 7.035], [9.575, 13.454, 3.327], [4.266, 10.811, 5.111], [5.124, 7.195, 3.663], [2.822, 4.11, 3.994], [9.264, 7.195, 3.245], [0.415, 6.291, 12.782], [7.175, 5.991, 14.403], [13.708, 0.239, 12.454]], "S": [[10.659, 6.358, 11.306], [5.319, 11.607, 3.145], [11.376, 12.291, 2.484], [10.752, 8.899, 3.876], [10.278, 0.379, 4.819], [8.383, 12.043, 4.696], [11.737, 4.406, 8.002], [13.488, 5.193, 13.767], [0.151, 13.373, 11.459], [5.73, 14.669, 5.604], [1.916, 5.074, 2.147], [0.049, 2.154, 11.717]], "Te": [[7.089, 3.226, 14.253], [3.263, 8.882, 12.219], [2.187, 12.419, 5.03], [7.057, 11.391, 11.355], [5.004, 7.129, 8.406], [9.856, 10.467, 11.406], [4.41, 10.699, 14.161], [9.693, 4.941, 4.462], [13.584, 7.084, 6.232], [13.995, 0.088, 0.404], [3.34, 14.19, 0.834], [8.605, 14.052, 8.352], [13.809, 9.657, 10.078], [14.224, 14.285, 4.274], [11.63, 11.545, 6.503], [8.366, 10.26, 0.85], [5.897, 10.821, 7.162], [0.734, 2.905, 7.385], [3.794, 11.639, 11.058], [3.14, 0.347, 12.982], [7.724, 14.624, 1.965], [6.633, 6.966, 12.083], [13.361, 3.267, 4.378], [12.026, 11.697, 13.751], [11.311, 7.981, 7.594], [14.473, 5.655, 10.174], [12.501, 0.537, 8.363], [14.381, 11.213, 7.903], [10.858, 3.118, 11.618], [7.885, 5.348, 8.301], [6.198, 3.003, 11.626], [5.377, 4.769, 4.581], [8.365, 2.151, 8.242], [7.237, 13.475, 13.184], [4.637, 14.182, 9.616], [11.377, 0.908, 1.16], [2.424, 8.049, 9.07], [0.558, 2.509, 1.077], [14.547, 10.266, 3.427], [2.142, 11.724, 0.578], [0.71, 8.809, 13.443], [13.317, 6.696, 1.965], [7.316, 8.323, 4.588], [10.595, 3.729, 0.817], [12.352, 9.056, 0.125], [5.108, 7.062, 0.955], [2.759, 4.865, 12.915], [5.007, 2.69, 1.302], [4.779, 2.679, 8.048], [2.285, 13.863, 7.361], [2.814, 1.566, 3.999], [3.097, 8.535, 4.471], [1.757, 5.179, 6.222], [2.599, 10.739, 8.44], [9.525, 6.578, 0.664], [8.633, 9.144, 9.19], [11.203, 12.652, 10.171], [11.078, 0.305, 12.101]]}}, "structure_relaxed_by_dft": {"cubic_cell_side_angstrom": 14.672, "positions_angstrom": {"Ga": [[11.858, 4.813, 2.786], [8.544, 6.674, 10.363], [12.168, 1.226, 3.76], [7.316, 10.551, 3.204], [13.285, 3.809, 11.899], [6.427, 13.405, 3.919], [3.647, 4.848, 0.646], [10.644, 10.217, 2.071], [2.734, 1.506, 6.538], [12.768, 12.188, 4.407], [5.834, 0.413, 11.69], [10.579, 14.029, 6.711], [10.665, 2.486, 8.858], [13.003, 8.323, 4.093], [11.906, 6.089, 9.488], [1.711, 2.487, 13.373], [6.055, 13.337, 7.296], [13.369, 11.736, 11.552], [10.023, 5.71, 6.887], [4.243, 4.91, 6.995], [9.458, 13.511, 3.341], [4.186, 10.674, 4.999], [5.124, 7.078, 3.654], [2.806, 4.056, 3.937], [9.222, 7.225, 3.232], [0.441, 6.135, 12.711], [7.16, 5.959, 14.332], [13.867, 0.138, 12.589]], "S": [[10.542, 6.069, 11.26], [5.238, 11.542, 3.074], [11.307, 12.377, 2.585], [10.706, 8.917, 3.978], [10.151, 0.56, 4.796], [8.259, 12.077, 4.697], [11.641, 4.349, 7.905], [13.4, 5.103, 13.708], [0.366, 13.183, 11.625], [5.59, 14.649, 5.545], [1.911, 5.021, 2.074], [0.103, 2.057, 11.704]], "Te": [[7.11, 3.176, 14.172], [3.252, 8.707, 12.01], [2.186, 12.417, 4.786], [7.225, 11.258, 11.413], [4.905, 7.006, 8.416], [9.93, 10.403, 11.24], [4.595, 10.585, 13.801], [9.649, 4.956, 4.412], [13.594, 7.182, 6.307], [14.064, 0.031, 0.586], [3.345, 14.026, 0.767], [8.451, 13.985, 8.327], [13.69, 9.542, 10.23], [14.077, 14.376, 4.49], [11.353, 11.549, 6.542], [8.365, 10.262, 0.883], [5.744, 10.766, 7.087], [0.584, 2.848, 7.295], [3.783, 11.421, 10.887], [3.238, 0.328, 12.856], [7.623, 14.615, 1.941], [6.599, 6.937, 12.036], [13.368, 3.444, 4.281], [11.732, 11.745, 13.596], [11.247, 7.964, 7.672], [14.395, 5.488, 10.113], [12.424, 0.57, 8.247], [14.294, 11.035, 8.006], [10.8, 2.913, 11.549], [7.813, 5.304, 8.205], [6.314, 3.001, 11.518], [5.376, 4.655, 4.569], [8.178, 2.188, 8.163], [7.233, 13.422, 13.152], [4.584, 14.011, 9.545], [11.429, 1.018, 1.155], [2.304, 7.869, 9.025], [0.658, 2.522, 1.091], [14.448, 10.456, 3.411], [2.313, 11.524, 0.398], [0.831, 8.626, 13.387], [13.364, 6.834, 2.009], [7.263, 8.311, 4.595], [10.538, 3.862, 0.749], [12.55, 9.353, 0.48], [5.109, 7.023, 0.961], [2.821, 4.797, 12.748], [4.98, 2.654, 1.215], [4.538, 2.593, 8.106], [2.119, 13.669, 7.232], [2.752, 1.497, 3.93], [3.045, 8.401, 4.394], [1.698, 5.11, 6.154], [2.46, 10.534, 8.213], [9.502, 6.67, 0.641], [8.554, 9.025, 9.125], [11.426, 12.938, 9.948], [11.193, 0.103, 12.214]]}}, "structure_as_vasp_had_left_it": {"cubic_cell_side_angstrom": 14.685, "positions_angstrom": {"Ga": [[11.873, 4.833, 2.782], [8.553, 6.683, 10.376], [12.184, 1.237, 3.757], [7.328, 10.56, 3.216], [13.297, 3.807, 11.905], [6.429, 13.414, 3.921], [3.654, 4.843, 0.636], [10.66, 10.234, 2.072], [2.738, 1.505, 6.538], [12.779, 12.206, 4.433], [5.853, 0.403, 11.709], [10.576, 14.057, 6.717], [10.66, 2.493, 8.873], [13.018, 8.338, 4.101], [11.919, 6.096, 9.494], [1.715, 2.481, 13.384], [6.051, 13.349, 7.306], [13.371, 11.749, 11.556], [10.033, 5.723, 6.893], [4.248, 4.908, 6.993], [9.463, 13.534, 3.347], [4.187, 10.686, 5.01], [5.123, 7.086, 3.658], [2.808, 4.058, 3.933], [9.228, 7.238, 3.241], [0.452, 6.125, 12.719], [7.163, 5.961, 14.348], [13.87, 0.134, 12.605]], "S": [[10.554, 6.067, 11.277], [5.241, 11.546, 3.074], [11.324, 12.402, 2.594], [10.713, 8.935, 3.989], [10.155, 0.582, 4.797], [8.265, 12.096, 4.712], [11.651, 4.352, 7.907], [13.423, 5.094, 13.727], [0.371, 13.186, 11.65], [5.571, 14.66, 5.548], [1.905, 5.016, 2.059], [0.106, 2.05, 11.706]], "Te": [[7.123, 3.175, 14.194], [3.248, 8.706, 12.004], [2.203, 12.452, 4.789], [7.243, 11.27, 11.423], [4.913, 7.001, 8.423], [9.95, 10.407, 11.246], [4.61, 10.576, 13.803], [9.663, 4.964, 4.416], [13.599, 7.172, 6.308], [14.073, 0.028, 0.591], [3.346, 14.024, 0.762], [8.449, 14.007, 8.336], [13.713, 9.541, 10.255], [14.088, 14.399, 4.512], [11.347, 11.573, 6.563], [8.375, 10.274, 0.891], [5.747, 10.776, 7.099], [0.582, 2.851, 7.286], [3.788, 11.423, 10.892], [3.246, 0.321, 12.862], [7.625, 14.63, 1.943], [6.607, 6.946, 12.052], [13.39, 3.46, 4.272], [11.719, 11.757, 13.595], [11.256, 7.978, 7.682], [14.41, 5.485, 10.117], [12.432, 0.586, 8.248], [14.311, 11.033, 8.022], [10.805, 2.917, 11.564], [7.818, 5.312, 8.212], [6.353, 2.992, 11.529], [5.383, 4.655, 4.563], [8.171, 2.203, 8.17], [7.253, 13.426, 13.177], [4.59, 14.023, 9.564], [11.436, 1.028, 1.155], [2.304, 7.862, 9.025], [0.666, 2.523, 1.095], [14.464, 10.476, 3.447], [2.323, 11.516, 0.389], [0.832, 8.618, 13.4], [13.379, 6.859, 2.005], [7.266, 8.316, 4.608], [10.545, 3.878, 0.747], [12.563, 9.377, 0.474], [5.104, 7.028, 0.959], [2.836, 4.787, 12.745], [4.983, 2.648, 1.218], [4.533, 2.592, 8.116], [2.113, 13.683, 7.247], [2.756, 1.495, 3.924], [3.044, 8.409, 4.402], [1.701, 5.12, 6.15], [2.461, 10.535, 8.21], [9.506, 6.686, 0.644], [8.559, 9.028, 9.129], [11.445, 12.957, 9.93], [11.196, 0.104, 12.224]]}}, "notes_on_the_results": {"why_null": "Values of hse06_gap_between_levels_at_gamma_ev that aren't known to be sound are left out. Values of youngs_modulus_gpa, bulk_modulus_gpa and shear_modulus_gpa that aren't known to be sound are left out."}, "run_times": ["melt and quench on a learned NEP in LAMMPS, and an anneal on PET-MAD-S 1.6, 6 runs (98 to 102 atoms): 974 to 1,179 s each on 4 vCPUs (AMD EPYC).", "r²SCAN+rVV10 relaxation in our DFT code, 6 runs (98 to 102 atoms): 129 to 278 s each on 8 vCPUs (AMD EPYC, Intel Xeon).", "r²SCAN optical spectrum and HSE06 levels in our DFT code, 6 runs (98 to 102 atoms): 115 to 226 s each on 16 vCPUs (AMD EPYC, Intel Xeon)."]}